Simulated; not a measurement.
{"formula": "VCrIr6", "space_group": "P-6m2", "property": "Mössbauer parameters", "of": {"nucleus": "193Ir"}, "method": {"name": "r²SCAN", "program": "dft", "known_error": "These runs use the DFT code's usual PAW data, as the ground state did."}, "notes": ["The hyperfine field rests on the calculated magnetic order, leaves out its orbital and dipolar parts, which can be as large, and isn't given as a value. It has hardly been tested at this nucleus, and may be several times off.", "Spin–orbit coupling is left out, which can move the gradients at and beside Ir. In our tests it moved some heavy elements' by next to nothing, and Bi's in Bi₂Se₃ by over half.", "The gradients are those of the magnetic state, whose order, uneven filling of the orbitals or slight distortion can give a site a gradient or an asymmetry that the structure's symmetry forbids.", "Where the asymmetry is near 1, the signs and Vzz's axis say little.", "The remaining notes are on the crystal's structure and ground state.", "r²SCAN puts the magnetic metals Cr, Fe and Co too low in energy beside many of their compounds, so one that has been made can seem unstable, most of all where that element is among its competing phases.", "r²SCAN can give a metal moments that are too large, or that the real one lacks, and can choose the wrong order."], "values": {"sites": {"Ir1": {"isomer_shift_mm_per_s": 0.67, "quadrupole_splitting_mm_per_s": -0.6, "Vzz_1e21_V_per_m2": -3.66, "asymmetry": 0.63, "Vzz_axis": "along c", "contact_hyperfine_field_T": null}, "Ir2": {"isomer_shift_mm_per_s": 0.62, "quadrupole_splitting_mm_per_s": 0.93, "Vzz_1e21_V_per_m2": 5.22, "asymmetry": 0.99, "contact_hyperfine_field_T": null}}, "mean_isomer_shift_mm_per_s": 0.64}, "structure": {"cell": {"a": 5.422, "c": 4.314}, "sites": [["V", "1a", 0, 0, 0], ["Cr", "1d", "1/3", "2/3", 0.5], ["Ir", "3j", 0.4975, 0.5025, 0], ["Ir", "3k", 0.8339, 0.1661, 0.5]], "relaxed_in": "r²SCAN", "starting_structure": "a calculated one from the Open Quantum Materials Database"}, "ground_state": {"method": "r²SCAN", "program": "dft", "energy_above_hull_meV_per_atom": 25, "magnetic_order": "antiferromagnetic"}, "notes_on_the_results": {"notes": ["The parameters are for atoms at rest. Velocities are for the γ ray of 73 keV. The splitting has the sign of eQVzz, for the ground level's tabulated quadrupole moment Q of +751 mb (Stone, IAEA, INDC(NDS)-0833, 2021). A site's number counts its element's sites in the structure's order.", "At Ir1 the calculation gives a contact hyperfine field of zero.", "At Ir2 the asymmetry is so near 1 that the quadrupole splitting and Vzz have no sign.", "At Ir2 the calculation gives a contact hyperfine field of size 16.4 T.", "By Löwdin's projections in the DFT code, Ir1's d orbitals hold 7.87 electrons, and dxy + dx²−y² − (dxz + dyz)/2 − dz² is +0.01, with z along the axis of Vzz; Ir2's d orbitals hold 7.87 electrons, and dxy + dx²−y² − (dxz + dyz)/2 − dz² is −0.02, with z along the axis of Vzz. These counts move charge from anions to cations, so they compare only between sites with like neighbours, and to about 0.03 electron. A positive imbalance makes Vzz more positive, but uneven p orbitals, which aren't counted, often outweigh it.", "The isomer shift is against Ir metal, from the density at the nucleus by a straight line that is fitted to the measured shifts of 7 sites. So few sites make the known error itself unsure, and five of them are complex ions, which we calculated in salts of our own choice."]}, "run_times": {"this_property": ["r²SCAN single point with electric field gradients (16 atoms, 1,152 k-points, spin-polarised): 1.8 min on 16 vCPUs (Intel Xeon).", "r²SCAN single point with electric field gradients on a coarser k-mesh as a check (16 atoms, 486 k-points, spin-polarised): 7.8 min on 4 vCPUs (Intel Xeon).", "r²SCAN single point (16 atoms, 486 k-points, spin-polarised): 47 s on 16 vCPUs (AMD EPYC).", "Together these used 72 vCPU-minutes."]}}